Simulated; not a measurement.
{"formula": "Ta5Ge3B", "space_group": "P6_3/mcm", "property": "optical response and colour of a metal", "method": {"name": "r²SCAN", "program": "dft", "known_error": "In our tests on 21 metals, its reflectance near 633 nm missed the measured one by 4 percentage points in the median, but by 19 to 28 in copper, TiN and AuAl₂, and in an earlier test by 38 in VN."}, "notes": ["The spectrum is that of independent particles, without local fields or spin–orbit coupling. The free electrons' damping isn't calculated, but taken as 0.1 eV. The transitions between bands are smeared by 0.1 eV, and their lifetimes, which would smooth peaks and dips, are left out.", "A reflectance is a flat surface's at normal incidence, and the colour is that of its mirror reflection in daylight. They and ε are means over polarisations. The film is free-standing and has that mean ε, and the sunlight is AM1.5G. The sphere is far smaller than the wavelength, and a value for a range is a mean over photon energy.", "The lowest plasmon is taken as the first energy at which ε₁ rises through zero with an ε₂ under 2, or under 5 if that zero is sharp. The strongest peak of energy loss can lie far higher. Over 8 eV ε₁ often grazes zero, so the plasmon can be many eV wide, and another zero could have counted. Its energy hasn't been tested against measurement."], "values": {"unscreened_plasma_energy_of_free_electrons_eV": 3.72, "least_unscreened_plasma_energy_over_polarisations_eV": 3.41, "polarisation_of_plasmon_and_onset": "along c", "lowest_plasmon_eV": 21.74, "interband_onset_eV": null, "reflectance_percent": {"450 nm": 49, "550 nm": 53, "633 nm": 55, "650 nm": 56}, "permittivity_at_633_nm": {"ε1": 0.1, "ε2": 23}, "interband_ε2": {"0.5 eV": 65, "0.75 eV": 57, "1 eV": 44, "1.25 eV": 34, "1.5 eV": 29, "2 eV": 22, "3 eV": 16, "5 eV": 12}, "colour_CIELAB": {"L*": 78, "a*": 0, "b*": 4, "C*": 4}, "sunlight_absorbed_by_an_opaque_piece_percent": 41, "daylight_through_a_10_nm_film_percent": 22, "width_of_hyperbolic_range_eV": 0.0, "absorption_of_a_small_sphere_in_water_um2_per_um3": {"400 to 700 nm": 13, "700 to 1350 nm": 4.6}, "mean_interband_ε2_from_800_to_2500_nm": 44}, "structure": {"cell": {"a": 7.687, "c": 5.326}, "sites": [["Ta", "4d", "1/3", "2/3", 0], ["Ta", "6g", 0.244, 0, 0.25], ["Ge", "6g", 0.5984, 0, 0.25], ["B", "2b", 0, 0, 0]], "relaxed_in": "r²SCAN", "starting_structure": "a calculated one from the Materials Project"}, "ground_state": {"method": "r²SCAN", "program": "dft", "energy_above_hull_meV_per_atom": 12, "magnetic_order": "none"}, "notes_on_the_results": {"notes": ["The free electrons' plasma energy is 3.72 eV (3.4 across c and 4.3 along c). The plasmon is given for light polarised along c, where the crystal conducts best. That polarisation's ε₁ first rises through zero at 1.31 eV, but with an ε₂ of 36 that is too damped to count as a plasmon. The lowest zero that is sharp, or has little loss, is the plasmon at 21.74 eV.", "For light polarised along c, the ε₂ of the transitions between bands is already over 1 at 0.3 eV, the lowest energy that is looked at, so no onset is given. A clear window, in which it stays under 1 just above the plasmon, is looked for only where the plasmon lies under 5 eV.", "At 633 nm, by axis, ε is 2.5 + 20i across c and −4.7 + 27i along c. Depending on the polarisation, it reflects 52% across c and 62% along c, a contrast of 9 points by the unrounded values.", "The absorption of a small sphere of it in water has no strong, clear peak between 0.5 and 5 eV, but rises to 38 μm² per μm³ by 5 eV. The sphere's plasmon needs ε₁ near −3.5 and a small ε₂.", "From 1.70 eV to 2.47 eV, ε₁ is negative for one polarisation and positive for another, and that is the widest of several such stretches. But to count as hyperbolic it has to be larger in size than ε₂ in both, and no such range is 0.05 eV wide. Within that stretch it comes nearest at 2.08 eV, where ε is 3.6 + 20i across c and −4.4 + 23i along c."]}, "run_times": {"this_property": ["r²SCAN single point with independent-particle optics (18 atoms, 288 k-points, 133 empty bands): 26 min on 4 vCPUs (AMD EPYC)."]}}